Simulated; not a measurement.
{"formula": "Ag2ZnSiS4", "space_group": "Pc", "property": "point defect", "of": {"defect": "Zn on Si's site"}, "method": {"name": "r²SCAN supercell at one k-point, searched from several starting structures in PBEsol, corrected for its size, and set against HSE06's band edges", "program": "VASP 6.6.1, with our DFT code for the band edges and the permittivity, and pydefect 0.10.1 for the correction", "known_error": "This sort of defect wasn't checked systematically, but donors' levels deeper than 0.1 eV were 0.4 eV from measured ones on average, and anion vacancies' 0.6 eV; formation energies were 0.5 eV off for Schottky and Frenkel pairs, nearly all in halides, and a like calculation of neutral oxygen vacancies was 0.8 eV off."}, "notes": ["Charges from +4 to −2 were calculated, in a supercell of 64 atoms whose images lie 12.1 Å apart. There, at one mean-value k-point, away from Γ, VASP relaxed 22 defect structures with PBEsol, and then, with r²SCAN, the best at each charge that the defect held. A relaxation stops, often at its first step in the second functional, once it is predicted to gain under 4 meV more in the first or 8 meV in the second, and that gain is counted. One that runs out of steps may have up to 50 meV left. The size correction (after Kumagai and Oba) uses a static permittivity of 8.5 to 8.7 by axis.", "The remaining notes are on the crystal's structure and ground state.", "r²SCAN puts Cu's and Ag's filled d levels too high, so such a compound's gap is typically 0.6 to 1.1 eV too narrow, and can close."], "caution": "Some of these results are doubtful; see the notes after them.", "structure": {"cell": {"a": 6.427, "b": 6.553, "c": 10.163, "beta": 128.8}, "sites": [["Ag", "2a", 0, 0.1536, 0], ["Ag", "2a", 0.234, 0.3205, 0.7475], ["Zn", "2a", 0.7418, 0.3142, 0.242], ["Si", "2a", 0.4979, 0.184, 0.4951], ["S", "2a", 0.1529, 0.1994, 0.4816], ["S", "2a", 0.4096, 0.3156, 0.2733], ["S", "2a", 0.6124, 0.1265, 0.0075], ["S", "2a", 0.8166, 0.3406, 0.7188]], "relaxed_in": "r²SCAN", "starting_structure": "a calculated one from the Materials Project"}, "values": {"host_band_gap_eV": 2.95, "stable_charges": null, "transition_levels": [{"charges": "+1/-1", "above_valence_band_eV": null, "below_conduction_band_eV": null}, {"charges": "-1/-2", "above_valence_band_eV": null, "below_conduction_band_eV": null}], "formation_energy_with_fermi_level_at_valence_band_top_eV": {"+1": null, "0": null, "-1": null, "-2": 4.07}, "formation_energy_with_fermi_level_in_mid_gap_eV": 1.12, "growth_for_these_energies": {"favours_the_defect": "most", "chemical_potentials_from_elements_at_0_K_eV": {"Zn": -1.96, "Si": -2.46}, "in_equilibrium_with": ["elemental S", "solid ZnS from the Materials Project", "solid Ag₈SiS₆ from the Materials Project"]}, "opposite_growth": {"chemical_potentials_from_elements_at_0_K_eV": {"Zn": -1.29, "Si": -0.92}, "in_equilibrium_with": ["elemental Ag", "solid SiS₂ from the Materials Project"], "adds_to_formation_energy_eV": 0.86}, "unpaired_electrons": {"+1": null, "-1": 1, "-2": 0}}, "ground_state": {"method": "r²SCAN", "program": "our DFT code", "energy_above_hull_meV_per_atom": 0, "magnetic_order": "none"}, "notes_on_the_results": {"notes": ["Aligned by the mean electrostatic potential, HSE06's valence-band top lies 0.52 eV below r²SCAN's, and its conduction-band bottom 0.20 eV above r²SCAN's, whose gap is 2.24 eV with the supercell's settings. Unless it is said below, a deep level stays put while those edges move, so its depth changes by that edge's shift.", "At a charge of −2, it has 4 S at 2.30 Å, where Si had 4 S at 2.14 Å. At a charge of −1, with one unpaired electron and 49% of the atoms' spin on four S and two Ag, it has 4 S at 2.29 to 2.31 Å, where Si had 4 S at 2.14 Å. At a charge of +1, with one unpaired electron and 44% of the atoms' spin on three S and two Ag, it has 4 S at 2.19 to 2.47 Å, where Si had 4 S at 2.14 Å, and lies 0.5 Å off the site, and one S atom has moved 1.0 Å off its site.", "The following capture's numbers are only for information, and aren't settled, since the energy of one of its two charges isn't. At a charge of −1 the defect can capture an electron from the conduction-band bottom, which frees 1.59 eV. The atoms then move, by 1.5 amu^½ Å in mass-weighted distance, and give 0.10 eV to phonons, so the emission peaks at 1.49 eV. Of that relaxation, 0.07 eV is the correction for the cell's size, mostly for the ions' polarisation beyond it. The motion and its forces are only those within the cell. They relax too little within the cell for the phonons' energy to be told from noise, but by a classical estimate the band is 0.17 eV wide at half its height at 300 K. As it came, that energy is 32 meV, for a Huang–Rhys factor of 3.2, which is only for information. The two states' parabolas cross 5.3 eV up, which is the classical barrier to capture without light. Any error in HSE06's gap passes into these energies. With so little relaxation the barrier can't be told from noise either. In our tests in GaN, this method's emission peaks were 0.15 to 0.9 eV too low.", "This method gives each carrier all of its band edge's move from r²SCAN to HSE06, or none of it, though a carrier may really take a part. Carriers that several atoms near the defect share are given none, which may leave the calculated state too low at a charge of +1 and −1. Carriers in a wide orbital are given all of it, which raises the calculated state by 2.1 eV at a charge of +4, 1.6 eV at +3 and 1.0 eV at +2, and may be too much. So the energy at a charge of +4, +3, +2, +1 or −1 turns on that, and isn't settled. That leaves the list of stable charges and the levels (+1/−1) and (−1/−2) unsettled.", "These further numbers aren't settled. At a charge of −1 the search for a trapped hole found one that is bound by 1.12 eV, but only 18% of it lies on its leading atom. The distortion that traps the hole costs 0.22 eV, so that its light would peak at 1.61 eV.", "With the Fermi level near enough to the conduction-band bottom its energy is below zero, so it would form until it had pushed the Fermi level back.", "Only the nearest neighbours are listed, so longer bonds may be left out. HSE06 often makes so wide a gap too narrow, by a few tenths of an eV or, in the widest, by over 2 eV, so levels may lie further from one edge or both than is given, and one just inside the true gap may be missed. The edges' error also passes into the formation energies of charged states, and of those with a shallow or localised carrier.", "With two or more holes, this defect may have a lower structure than the search found, since the atoms around it can then bond or move in more ways than were tried. So the values that this is likeliest to change aren't given, and the others are for the structures that were found."]}, "run_times": {"this_property": ["Our DFT code, r²SCAN single point (16 atoms, 36 k-points): 14 s on 4 vCPUs (AMD EPYC).", "Our DFT code, HSE06 single point with band energies (16 atoms, 36 k-points, bands at 1 k-point): 2.1 min on 16 vCPUs (AMD EPYC).", "Our DFT code, r²SCAN single point with band energies (16 atoms, 60 k-points, bands at 4 k-points): 22 s on 4 vCPUs (AMD EPYC).", "Our DFT code, r²SCAN DFPT Γ-point phonons, permittivity and Born charges with their ground state (16 atoms, 48 k-points, further k-points of its own for the field's response): 1.8 min on 16 vCPUs (AMD EPYC).", "pydefect, finite-size charge corrections, 30 runs: 2 to 3 s each on 4 vCPUs (AMD EPYC), summing to 70 s.", "Its runs, timed or not, include those on the perfect crystal, and any on an element, but not those behind its hull of competing phases."]}}